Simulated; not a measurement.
{"formula": "CoTiF6", "space_group": "R-3", "property": "relaxed structure and formation energy", "method": {"name": "r²SCAN+U (U = 2.3 eV on Co and 1.4 eV on Ti)", "program": "dft", "known_error": "On oxides and halides with a U in our tests, it missed measured formation enthalpies by 0.03 eV per atom and volumes by 1% on average. Its competing phases and elements may have used any of our builds. Put on one zero, their energies agreed within 0.13 meV per atom in nine of ten, but about one magnetic run in fifty ended in another state."}, "notes": ["The hull is built from a list of measured and predicted phases of these elements, in the same method. Most of those were relaxed by a learned potential and then loosely by DFT, which in a few left the potential's cell as it was.", "The energies of the metals with a U, and of O₂, F₂ and Cl₂, each have a shift that is fitted to measured formation enthalpies.", "In our tests on fluorides of Cr and Co, the method favoured the metal's higher valence by about 0.2 eV per metal atom, which bears on the energy above the hull.", "The formation energy is relative to Co's fitted energy, Ti's fitted energy and F₂'s fitted energy.", "Our list of phases has no other structure of this formula, so none was compared.", "Its gap is called direct or indirect in the zone of the magnetic cell, which is twice as large as the crystal's primitive cell and folds its bands.", "In our tests on five chlorides and bromides, the gap in r²SCAN with a U was up to 1.5 eV too narrow. We have tested no fluoride, whose gap may be several eV too narrow.", "r²SCAN+U can choose the wrong magnetic order, or give one to a crystal that really has none."], "caution": "Some of these results are doubtful; see the notes after them.", "structure": {"cell": {"a": 5.193, "c": 13.442}, "sites": [["Co", "3a", 0, 0, 0], ["Ti", "3b", 0, 0, 0.5], ["F", "18f", -0.0517, 0.2656, 0.4195]], "relaxed_in": "r²SCAN+U (U = 2.3 eV on Co and 1.4 eV on Ti)", "before_relaxation": {"source": "a calculated one from the Open Quantum Materials Database", "space_group": "R-3", "cell": {"a": 4.802, "c": 13.216}, "sites": [["Co", "3a", 0, 0, 0], ["Ti", "3b", 0, 0, 0.5], ["F", "18f", 0.002, 0.323, 0.4183]]}}, "values": {"formation_energy_eV_per_atom": -3.17, "energy_above_hull_meV_per_atom": 0, "band_gap_eV": 3.04, "gap_is_direct": false, "least_direct_gap_eV": 3.06, "density_g_per_cm3": 3.5, "volume_Å3_per_atom": 13.08, "magnetic_order": "antiferromagnetic", "kind_of_order_is_decided_in_this_method": true, "net_moment_μB_per_formula_unit": 0.0, "dimensions_of_bonding": 3, "is_polar": false, "nearest_neighbours_Å": {"Ti–F": 1.88, "Co–F": 2.03}, "neighbours": {"Co": "6 F at 2.03 Å [CoF₆ octahedron]", "Ti": "6 F at 1.88 Å [TiF₆ octahedron]", "F": "1 Ti at 1.88 Å and 1 Co at 2.03 Å (Ti–F–Co 147°)"}, "shortest_distances_of_other_pairs_Å": {"Co–Ti": 3.74}, "lowest_mixture_of_other_formulas": [{"formula": "TiF4", "space_group": "Pnma", "share_of_atoms": 0.625, "formation_energy_eV_per_atom": -3.579, "structure_is_from": "the Materials Project"}, {"formula": "CoF2", "space_group": "P4_2/mnm", "share_of_atoms": 0.375, "formation_energy_eV_per_atom": -2.363, "structure_is_from": "the Materials Project"}], "energy_above_that_mixture_meV_per_atom": -47}, "notes_on_the_results": {"notes": ["DFT reaches this structure both by itself and after a learned potential has taken the relaxation's first steps. No distortion of lower symmetry was looked for, except any that an order of spins or orbitals brings, so the crystal may be unstable against one.", "Through its 6 F, Co shares corners with 6 Ti. Through its 6 F, Ti shares corners with 6 Co.", "Occupations of the d shells' natural orbitals, out of 1 for each spin, with U = 2.3 eV on Co and 1.4 eV on Ti: Co, majority 1.00 × 3, 0.99 × 2 and minority 0.99 × 2, 0.08 × 2, 0.03; Ti, 0.25 × 2, 0.15 × 3 in both spins.", "The electrons with a U may settle in several states, and this is the lowest that a search found in this cell."]}, "run_times": {"relaxation_and_ground_state": ["The learned potential PET-OMat, first guess at the structure, which DFT may not use (8 atoms): 7 s on 4 vCPUs (AMD EPYC).", "r²SCAN+U single point, 16 runs: from 5 s (8 atoms, 100 k-points, spin-polarised) to 23 s (8 atoms, 8×8×8 k-mesh, spin-polarised) on 4 vCPUs, summing to 3.1 min.", "r²SCAN+U single point, 3 runs (16 atoms, spin-polarised): from 10 s (108 k-points, light settings) to 42 s (256 k-points) on 16 vCPUs (AMD EPYC), summing to 63 s.", "r²SCAN+U search for the lowest filling of the orbitals, 3 runs (spin-polarised, light settings): from 18 s to 26 s (both of those: 8 atoms, 3×3×3 k-mesh) on 4 vCPUs (Intel Xeon), summing to 63 s.", "r²SCAN+U relaxation, 3 runs (8 atoms, spin-polarised): from 11 s (4×4×4 k-mesh, 2 steps) to 16 s (98 k-points, 7 steps) on 4 vCPUs (Intel Xeon), summing to 41 s.", "r²SCAN+U single point with band energies, 2 runs (16 atoms, 256 k-points, spin-polarised): 25 s (bands at 37 k-points) and 40 s (bands at 132 k-points) on 16 vCPUs (AMD EPYC).", "Together these used 54 vCPU-minutes."]}}